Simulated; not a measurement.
{"property": "adsorption energy", "adsorbate": "HfI4", "adsorbate_name": "hafnium tetraiodide", "adsorbate_formula": "HfI4", "surface": "bare θ-TaN(0001), ending in Ta", "series": ["Adsorption of compounds of Hf on bare θ-TaN(0001), ending in Ta, changing the ligands"], "definition": "The energy of the slab with one adsorbate, less those of the relaxed clean slab and the free adsorbate, so that a negative one means binding. It has no zero-point, thermal or spin–orbit term.", "method": "Plane-wave PAW DFT, with a dipole correction and Gaussian smearing of 0.2 eV, extrapolated to none. r²SCAN+rVV10 relaxed the slabs at a cutoff of 570 eV with a shifted 2×2 mesh, and their energies are single points with a shifted 3×3 mesh. rev-vdW-DF2 and vdW-DF2 each relaxed the lowest structure and its references again, with no search of its own (so a looser form may be lower in it) and with the slab scaled to its own lattice, at 510 eV (570 for vdW-DF2). The free adsorbate is in a box, at Γ with 0.01 eV of smearing. The DFT code's cutoffs are the middle of a smooth edge, and its single points have its search for lower electronic states. The slab's runs have no spin.", "slab": "The slab was cut from the bulk crystal, with 7 atomic layers, and Ta outermost on both sides. The lowest 3 are held at the bulk's places. Its cell has 48 Ta and 36 N, and one adsorbate on one side, which is 1.12 per nm².", "search": "The learned potential PET-MAD with D3 and another learned potential proposed poses from 208 starts and 48 further moves. DFT took a few steps in 10 trials, and went on to relax 4. The search was for the whole molecule, and didn't look for its reactions, whose products may lie much lower. Starts were put in contact, so a barrier may lie between the gas and a structure here.", "known_errors": "Against 5 measured energies of small molecules on RuO₂, IrO₂ and TiN, r²SCAN+rVV10 failed our check. It missed them by 0.47 eV on average (41% of their mean), mostly binding too strongly. The other methods' errors in the energies were 31% in rev-vdW-DF2, 17% in vdW-DF2 and 36% in RPBE. None of those adsorbates had Hf or I. Against the RPA on its own structures, on Cu, Ru, Mo and TiN, r²SCAN+rVV10 bound molecules more strongly by 0.42 eV on average (44%, in 38 cases), and atoms and radicals by 0.45 eV (12%, in 17). rev-vdW-DF2 did so by 21% and 13%. In 70 random cases, two searches that were at least as thorough as this one differed by over 0.05 eV in five (by up to 1.2 eV, or about 50%), and in a sixth only one of them found a minimum with the molecule whole. So a lower structure is missed in a few per cent or more. In 25 cases, 1.3 to 2 times the area moved the energy by 0.02 eV on average (1%), and 0.19 at most. On ten metallic faces two more held layers moved CO's and O's energies by 0.06 eV on average (2%), and by 0.13 at most.", "notes": ["θ-TaN has the structure of WC, and isn't the usual hexagonal phase, ε. Barrier films are mostly cubic or amorphous.", "The energies here count from a higher, metastable form."], "doubts": ["Some of these results are doubtful; see the notes after them."], "adsorption_energy_eV": {"r²SCAN+rVV10": -6.3, "rev-vdW-DF2": -5.73, "vdW-DF2": -3.13}, "agreement": "The 3 functionals agree on the sign. They span 3.17 eV, or 50% of r²SCAN+rVV10's value.", "in_r²SCAN+rVV10": {"geometry": {"about": "A bond here is a distance within 0.4 Å of the sum of two covalent radii, or 0.3 Å with H.", "binding": "Its Hf is bonded to 3 Ta of the surface; 4 of its I are each bonded to 3 Ta of the surface.", "bonds_to_the_surface": {"adsorbate Hf (which had bonds to 4 I) to surface Ta (which had 3 N among its neighbours)": {"ang": [2.77, 2.85, 2.89], "bond_index_ICOBI": [0.82, 0.68, 0.66]}, "adsorbate I (which had bonds to 1 Hf) to surface Ta (which had 3 N among its neighbours)": {"ang": [2.8, 2.81, 2.87, 2.91, 2.92, 2.94, 2.94, 2.95, 2.98, 2.99, 3.03, 3.12], "bond_index_ICOBI": [0.46, 0.45, 0.35, 0.39, 0.34, 0.37, 0.35, 0.36, 0.35, 0.34, 0.27, 0.24]}}, "height_of_its_lowest_Hf_over_the_outermost_Ta_ang": 2.27, "its_most_changed_bonds_free_and_adsorbed_ang": {"Hf–I": [[2.661, 3.212], [2.661, 3.085], [2.661, 3.056], [2.661, 3.045]]}, "largest_move_in_the_slab_but_for_H_ang": {"Ta": 0.07}, "shortest_distance_to_its_periodic_images_ang": 4.32}, "parts_of_the_energy_eV": {"straining_the_slab": 0.24, "straining_the_adsorbate": 4.76, "between_its_periodic_images_without_the_slab": -0.11, "joining_the_two_in_those_shapes": -11.19}, "rVV10's_term_within_the_whole_eV": -1.34, "bader_charges_e": {"net_on_the_adsorbate's_atoms": -1.58, "at_its_closest_bonds_before_and_after": {"adsorbate Hf (which had bonds to 4 I)": [2.0, 0.87], "adsorbate I (which had bonds to 1 Hf)": [-0.5, -0.59], "surface Ta (which had 3 N among its neighbours)": [0.79, 0.87]}}, "dipole_of_the_free_adsorbate_debye": 0.01, "work_function_clean_and_covered_eV": [5.23, 3.4], "d_band_centre_of_the_clean_site_from_the_fermi_level_eV": {"Ta": 1.42}, "vibrations": {"about": "Harmonic and unscaled. The slab is fixed but for atoms bonded to the adsorbate (unless 6.5 or more times as heavy as their partner), so some modes are partly the slab's. The zero-point change is with all of it fixed. The adsorbed list has only modes with over 12% of their kinetic energy on the adsorbate. Modes against the surface are rough, and those under 100 cm⁻¹ aren't listed.", "free_per_cm": [218, 217, 217, 166], "adsorbed_per_cm": [211, 198, 135, 134, 122, 113, 112, 110, 102, 101], "change_of_zero_point_energy_on_adsorption_eV": 0.02}, "other_relaxed_structures": [{"binding": "Its Hf is bonded to 4 Ta of the surface; 3 of its I are each bonded to 3 Ta of the surface; 1 of its I is bonded to 1 Ta of the surface.", "closest_bonds": ["adsorbate Hf (which had bonds to 4 I) to surface Ta (which had 3 N among its neighbours), 2.75 Å", "adsorbate Hf (which had bonds to 4 I) to surface Ta (which had 3 N among its neighbours), 2.78 Å"], "energy_from_the_same_zero_eV": -6.24}, {"binding": "Its Hf is bonded to 3 Ta of the surface; 3 of its I are each bonded to 3 Ta of the surface.", "closest_bonds": ["adsorbate Hf (which had bonds to 4 I) to surface Ta (which had 3 N among its neighbours), 2.82 Å", "adsorbate Hf (which had bonds to 4 I) to surface Ta (which had 3 N among its neighbours), 2.98 Å"], "energy_from_the_same_zero_eV": -6.12}, {"binding": "It is split into HfI3 (bonded to the surface's Ta) and I (bonded to the surface's Ta). Within the adsorbate 1 Hf–I bond opened.", "energy_from_the_same_zero_eV": -6.29}], "structure": {"about": "In Å, from the slab's nearest atom, with z along the outward normal.", "cell_ang": [[10.15, 0.0, 0.0], [-5.075, 8.79, 0.0], [0.0, 0.0, 30.0]], "adsorbate": ["Hf -1.65 -0.08 2.22", "I 0.82 1.76 2.33", "I -3.37 -2.79 2.34", "I 0.84 -1.85 2.36", "I -4.27 1.46 2.31"], "nearest_atoms_of_the_slab": ["Ta 0.00 0.00 0.00", "Ta -0.02 -2.97 -0.06", "Ta -0.09 2.97 -0.04", "Ta -2.57 -1.48 -0.09", "Ta -2.55 1.47 -0.05", "Ta -5.14 0.00 -0.05", "Ta 2.55 1.49 -0.04", "Ta -5.12 3.00 -0.05", "Ta -5.11 -2.92 -0.04", "Ta -2.56 -4.38 -0.05", "Ta 2.58 -1.45 -0.04", "N -1.71 0.00 -1.49", "N -4.27 1.47 -1.51", "N 0.83 1.49 -1.50", "N 0.83 -1.48 -1.51"]}}, "as_the_other_functionals_relaxed_it": {"rev-vdW-DF2": {"lattice_longer_by_percent": 0.3, "bond_from_its_Hf_to_Ta_ang": 2.78}, "vdW-DF2": {"lattice_longer_by_percent": 2.7, "bond_from_its_Hf_to_Ta_ang": 2.85}}, "orbital_levels_from_the_vacuum_eV": {"about": "An empty level within 1.2 eV of the vacuum is left out.", "r²SCAN+rVV10": {"free_adsorbate": {"highest_filled": -7.1, "lowest_empty": -3.16}}}, "notes_on_the_results": {"doubts": ["It counts as whole, but has 1 Hf–I bond stretched by over 18%, and so has gone part of the way to a reaction."]}, "runs_below": "They are those on the slab with its adsorbate, and any that ran out of memory. The references' had like inputs, and are left out with their warnings. The first steps were stopped after six on purpose, which the DFT code can call a failure.", "run_times": ["relaxations with a learned potential, and not DFT (89 atoms): 23 s on one shared H100.", "search for poses with the learned potential PET-MAD-S 1.6.0 and D3 (89 atoms): 473 s on 16 vCPUs (Intel Xeon).", "r²SCAN+rVV10 first steps from several poses in the DFT code, 3 runs (89 atoms): 560 to 1,060 s each on 8 vCPUs (AMD EPYC).", "r²SCAN+rVV10 relaxation, 4 runs (89 atoms): 154 to 256 s each on 8 vCPUs (AMD EPYC).", "r²SCAN+rVV10 forces at displaced structures, for vibrations, in the DFT code (89 atoms): 16,790 s on 8 vCPUs (Intel Xeon).", "run in the DFT code that needed more memory, 2 runs: 762 to 1,098 s each on 8 vCPUs (AMD EPYC).", "r²SCAN+rVV10 single point (89 atoms): 659 s on 16 vCPUs (AMD EPYC).", "r²SCAN+rVV10 single point, 3 runs (89 atoms): 647 to 1,393 s each on 8 vCPUs (AMD EPYC, Intel Xeon).", "rev-vdW-DF2 relaxation (89 atoms): 496 s on 8 vCPUs (Intel Xeon).", "rev-vdW-DF2 single point (89 atoms): 460 s on 8 vCPUs (Intel Xeon).", "vdW-DF2 relaxation (89 atoms): 716 s on 8 vCPUs (Intel Xeon).", "vdW-DF2 single point (89 atoms): 478 s on 8 vCPUs (Intel Xeon)."]}